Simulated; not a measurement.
{"film": "amorphous In–Ga–Zn oxide (In:Ga:Zn = 1:2:1)", "defect": "an oxygen vacancy", "method": "Plane-wave PAW DFT in VASP 6.6.1, with the potentials In_d, Ga_d_GW, Zn, O and H, at 450 eV, in a periodic amorphous cell of about 72 metal atoms, made self-consistent at the one k-point (¼, ¼, ¼). Each run begins with a rough one in PBEsol, which in a charged cell gives a BRMIX warning, as it starts from neutral atoms. Every run is a single point at a structure that r²SCAN relaxed in our DFT code, in a cell that a learned potential had quenched. A defect's structure is a minimum from a search about one site. It needn't be the lowest there, nor its charge the stable one. The cell has one defect for about 100 O, and a uniform background cancels any charge. Its O are matched to the perfect film's by the least movement, which also names any vacant site, and a distance from the defect is from the nearest of that site and its H. The O K edge is the absorption of X-rays by one O's 1s electron, in the dipole approximation, as the mean of three polarisations. The cell is made self-consistent, without spin, with a whole 1s electron or half of one taken from that O and from the cell, in the meta-GGA r²SCAN or LAK. With that density held, the empty levels are found at four special k-points. A line's energy is its level, plus the cost in total energy of the whole hole in the same functional, plus one constant for each method, which puts crystalline ZnO's highest peak at 537.6 eV, the median of seven published spectra, which span 1.1 eV. Lines are Gaussians, 1 eV wide at half height, and there are no vibrations or excitations of a second electron. Everything is for 528 to 548 eV. The edge is where the cross-section first reaches 0.25 Mb, the mean energy is weighted by it, and a peak is a maximum that stands out by 3% of the highest. An initial-state shift is the depth of r²SCAN's 1s level with no hole, less the mean in the perfect cell. For that, the levels of the half of the atoms that lie furthest from the defect are aligned with the perfect cell's. The O is the hydroxyl's, or at a vacancy the one within 4 Å whose level the vacancy changes most, up or down. It's compared with the O at the same site of the perfect film. A film's spectrum would be the mean over all its O. In, Ga and Zn count as bonded to O within 2.65, 2.35 and 2.5 Å, and to H within 2.45, 2.2 and 2.25, and H to O within 1.3.", "film's_making": "The film is modelled by 8 cubic, periodic and stoichiometric cells of 171 atoms, with no surface and no hydrogen of their own. A learned potential cooled each from a melt, at 10 K/ps from 1,900 to 700 K, at no pressure. r²SCAN relaxed the cells to zero pressure, though a cube keeps a shear stress of about 1 GPa, and aged them: it put a vacancy (neutral, and +2) or a proton at each O, or a hydride beside each metal atom, relaxed, undid that and relaxed again, and kept any form that was over 0.04 eV lower with no O–O or metal–metal bond. A wider search can still find lower ones. A sputtered or ALD film isn't made so, and its structure may differ.", "known_errors": "At three sites in r²SCAN with a whole hole, a 3×3×3 mesh in place of the four k-points changed the cross-section by 1% on average, and moved the edge and peaks by at most 0.1 eV, though a faint peak can come or go. No larger cell was tried, and no second code has repeated a spectrum.", "lab_check": "Six measured peaks of crystalline β-Ga₂O₃, In₂O₃ and Mg(OH)₂ were compared with our nearest ones. On the scale that we had fixed beforehand, from the highest peaks of ZnO and MgO, r²SCAN's with a whole hole were 1.0 eV off on average, or 30% of the peaks' spacing, which misses our bar of 15%. That matched different peaks of MgO, so after seeing the spectra we set the scale here on ZnO alone. On it the miss is 0.5 eV (15%) with a whole hole in either functional, which is no fresh test. Half a hole does as well on the oxides, but gives no separate first peak in the hydroxide. The heights weren't checked, and we found no measured spectrum of a film like these or of a defect.", "series": "O K edges: oxygen vacancies in amorphous In–Ga–Zn oxide (In:Ga:Zn = 1:2:1)", "cell": {"name": "cell 3, site 125", "atoms_with_no_defect": "In18 Ga36 Zn18 O99", "side_Å": 12.83, "film's_density_g/cm³": 5.66}, "charge": "0", "metals_about_the_vacant_site_in_the_perfect_film": "Ga2Zn", "atoms_within_4_Å_of_the_defect_or_described_below,_by_their_numbers_in_this_cell,_xyz_in_Å": "the vacant site: 0.00 0.00 0.00; Ga 40: -1.28 0.12 -0.79; Ga 31: 0.97 -1.13 -0.59; Zn 55: 0.71 -0.05 1.98; O 79: 1.83 -1.31 1.04; O 90: -2.90 0.20 0.23; O 116: -0.40 1.49 2.51; O 122: -1.45 1.63 -2.04; O 162: 2.60 1.45 0.47; O 74: 0.35 -2.82 -1.11; O 139: -1.81 -0.90 -2.33; O 132: 2.24 -0.90 -1.94; O 85: 1.47 1.90 -2.34; O 143: -0.41 -1.43 3.03; O 141: -1.69 2.90 0.48; Zn 56: -2.39 1.67 1.81; Ga 33: 2.13 2.69 -0.78; Zn 57: -0.29 -2.32 -2.83; O 148: -2.51 -2.50 1.04; In 6: 0.05 3.37 1.59; Zn 64: -0.93 -3.06 2.06", "O": "atom 79", "is": "the most changed O within 4 Å", "neighbours_(and_how_many_O_each_metal_has)": "Ga at 1.86 Å (3 O), Ga at 1.89 Å (5 O), Zn at 1.93 Å (4 O)", "from_the_defect_Å": 2.48, "in_the_perfect_film": "Ga at 1.82 Å (4 O), Ga at 1.84 Å (5 O), Zn at 2.05 Å (5 O)", "moved_from_there_Å": 0.18, "initial-state_shift_in_r²SCAN_eV": -0.07, "of_which_the_change_from_the_perfect_film_eV": 0.39, "absorption_in_the_perfect_film": {"cross-section_in_Mb_at_every_0.5_eV_from_528_eV": {"r²SCAN, whole hole": "0.00 0.00 0.00 0.00 0.00 0.00 0.02 0.06 0.14 0.28 0.45 0.69 0.94 1.17 1.11 0.84 0.67 0.56 0.51 0.56 0.69 0.84 0.84 0.81 0.80 0.69 0.64 0.61 0.52 0.46 0.47 0.48 0.46 0.40 0.36 0.36 0.36 0.38 0.37 0.35 0.35", "r²SCAN, half a hole": "0.00 0.00 0.00 0.00 0.00 0.02 0.04 0.09 0.16 0.24 0.35 0.50 0.78 1.12 1.14 1.00 0.82 0.64 0.58 0.64 0.79 0.87 0.86 0.93 0.96 0.91 0.87 0.78 0.67 0.66 0.69 0.67 0.58 0.47 0.43 0.43 0.46 0.46 0.43 0.42 0.41", "LAK, whole hole": "0.00 0.00 0.00 0.00 0.00 0.01 0.02 0.07 0.15 0.29 0.45 0.67 0.92 1.15 1.07 0.80 0.65 0.53 0.47 0.52 0.65 0.81 0.82 0.79 0.79 0.69 0.62 0.59 0.51 0.44 0.46 0.48 0.45 0.40 0.35 0.35 0.35 0.37 0.36 0.34 0.34"}, "peaks_in_eV_(and_Mb)": {"r²SCAN, whole hole": "534.6 (1.19), 538.7 (0.86)", "r²SCAN, half a hole": "534.7 (1.17), 539.8 (0.97), 543.1 (0.69), 546.3 (0.46)", "LAK, whole hole": "534.6 (1.18), 538.7 (0.83), 543.5 (0.48)"}, "edge_eV": {"r²SCAN, whole hole": 532.41, "r²SCAN, half a hole": 532.58, "LAK, whole hole": 532.36}, "mean_energy_eV": {"r²SCAN, whole hole": 539.04, "r²SCAN, half a hole": 539.46, "LAK, whole hole": 539.02}}, "absorption_with_the_defect": {"cross-section_in_Mb_at_every_0.5_eV_from_528_eV": {"r²SCAN, whole hole": "0.00 0.00 0.00 0.00 0.00 0.00 0.02 0.06 0.20 0.45 0.67 0.82 0.96 0.88 0.75 0.73 0.71 0.71 0.63 0.58 0.63 0.78 0.84 0.74 0.70 0.62 0.54 0.53 0.50 0.46 0.48 0.54 0.56 0.52 0.46 0.42 0.37 0.34 0.33 0.32 0.33", "r²SCAN, half a hole": "0.00 0.00 0.00 0.00 0.00 0.02 0.05 0.12 0.25 0.40 0.54 0.70 0.94 1.04 0.87 0.70 0.76 0.81 0.72 0.66 0.76 0.91 0.88 0.85 0.85 0.79 0.74 0.67 0.59 0.59 0.66 0.71 0.69 0.62 0.55 0.49 0.45 0.41 0.39 0.38 0.41", "LAK, whole hole": "0.00 0.00 0.00 0.00 0.00 0.00 0.02 0.07 0.22 0.47 0.66 0.82 0.93 0.82 0.72 0.70 0.69 0.70 0.60 0.54 0.59 0.75 0.81 0.72 0.68 0.62 0.54 0.53 0.50 0.45 0.46 0.52 0.54 0.50 0.46 0.41 0.36 0.33 0.32 0.32 0.32"}, "peaks_in_eV_(and_Mb)": {"r²SCAN, whole hole": "534.1 (0.96), 538.8 (0.84), 543.8 (0.56)", "r²SCAN, half a hole": "534.4 (1.04), 536.4 (0.82), 538.6 (0.92), 543.5 (0.71)", "LAK, whole hole": "534.0 (0.93), 538.9 (0.82), 543.9 (0.54)"}, "edge_eV": {"r²SCAN, whole hole": 532.12, "r²SCAN, half a hole": 532.0, "LAK, whole hole": 532.06}, "mean_energy_eV": {"r²SCAN, whole hole": 539.01, "r²SCAN, half a hole": 539.32, "LAK, whole hole": 538.99}}, "change_from_the_perfect_film_eV": {"edge": {"r²SCAN, whole hole": -0.29, "r²SCAN, half a hole": -0.58, "LAK, whole hole": -0.3}, "mean energy": {"r²SCAN, whole hole": -0.02, "r²SCAN, half a hole": -0.13, "LAK, whole hole": -0.03}}, "run_times": ["r²SCAN ground state, with core levels and field gradients, in VASP, 2 runs (170 to 171 atoms): 559 to 829 s each on 16 vCPUs (Intel Xeon).", "r²SCAN single point with a core hole, and its absorption at that density, in VASP, 2 runs (170 to 171 atoms): 2,573 to 2,826 s each on 16 vCPUs (AMD EPYC).", "r²SCAN single point with half a core hole, and its absorption at that density, in VASP, 2 runs (170 to 171 atoms): 2,068 to 2,593 s each on 16 vCPUs (AMD EPYC, Intel Xeon).", "LAK single point with a core hole, and its absorption at that density, in VASP, 2 runs (170 to 171 atoms): 2,385 to 2,823 s each on 16 vCPUs (AMD EPYC).", "LAK ground state, with core levels and field gradients, in VASP, 2 runs (170 to 171 atoms): 614 to 876 s each on 16 vCPUs (AMD EPYC, Intel Xeon)."]}